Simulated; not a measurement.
{"film": "porous organosilicate glass (SiCOH) with two methyl groups to three Si", "guest": "Ti", "charge": "0", "method": "Plane-wave PAW DFT in our DFT code, at Γ, in fixed periodic cells with one added atom of the guest. Many starts were proposed by a learned potential, and r²SCAN found every structure here, with a cutoff of 330 eV, coarse grids and a held total spin. Energies are single points at those structures, with a free spin and the program's search for lower electronic states, in r²SCAN, r²SCAN+rVV10 and PBEsol at 570 eV, and in HSE06 and DD-PBE0 at 510 eV. (The cutoffs are smooth, and the program's warnings quote their upper ends, 10% higher.) Another method may prefer another site, spin or path than r²SCAN's. DD-PBE0 is PBE0 with 1/ε∞ of exact exchange, here 0.54. A full shell with a wide gap was tested for a magnetic state only in r²SCAN. There is no spin–orbit coupling, and no thermal or zero-point term. A cell's highest filled and lowest empty Kohn–Sham levels are given where they lie at the guest, shifted for its images, which can put them outside the gap.", "cells": "The film is modelled by 5 periodic cells, with no surface, which were chosen from 12 for a low energy and a wide gap. Each was built from chosen groups, with no dangling bond, by Wooten, Winer and Weaire's bond switching on our own rough springs, at a chosen 1.12 g/cm³ and around a pore about 1 nm wide, so its chemistry is assumed, and a deposited film has more defects. The learned potential PET-MAD-S 1.6 then relaxed each, with or without a brief anneal, and kept whichever of 50 or more local disturbances lowered it, and r²SCAN+rVV10 relaxed it to zero stress. This record uses 3 of them.", "check_against_measurements": "This film and charge haven't been checked. In the method's main check, which it missed, singly charged ions' barriers in SiO₂ and As₂Se₃ were about a quarter too low. Six looser comparisons were from 56% too low to 31% too high, and four disputed or doubtful measurements were missed by factors of 2 to 9.", "known_errors": "Cells' barriers scatter by a median 21% of their mean. A missed chain leaves a barrier too high, and a missed site too low. Searched twice as hard from another seed, 11 barriers under 2.8 eV moved by a mean of 7% (37% at worst). Higher ones are usually too high: 11 moved by a mean of 12% (39% at worst), mostly downwards. The RPA, at r²SCAN's structures, differed from 113 full shells' barriers by a mean of 4%, and VASP's r²SCAN from 14 barriers by 1%. In cells four times as large, 9 barriers at charge +1 moved by a mean of 1.4%, and 3 other saddles weren't found again. Real films have rarer and deeper traps, and other defects, than a few small cells do.", "film_alone": {"atoms_in_a_cell": {"Si": 27, "C": 18, "O": 45, "H": 54}, "density_g_per_cm3": 1.29, "r²SCAN_permittivity_at_Γ_as_a_median_of_three_cells": {"static": 2.59, "optical": 1.85}, "gap_at_Γ_eV": {"r²SCAN": 6.39, "r²SCAN+rVV10": 6.26, "PBEsol": 5.65, "HSE06": 7.02, "DD-PBE0": 10.24}}, "definitions": "A cell's barrier is the highest top on the lowest chain of hops found that takes the guest from its lowest site to a site at least 10 Å away, and counts from the lowest site. The search, in r²SCAN, pulled the guest from the low sites in many directions, ran elastic bands between some of them, converged the saddles that mattered, and relaxed to both sides of each. The other methods were run only at the first site and r²SCAN's one or two highest tops, so they can miss their own highest. It's that atom's own barrier, with no field and no other defect. The charge is the whole cell's, and the barrier has no correction for its images. The film's strain energy is that of its atoms as they stand, with the guest taken away, over the untouched film. Its lasting change compares the last site with the first, each emptied and relaxed. Two of the film's atoms count as bonded up to 0.33 Å over their covalent radii's sum, unless both are Si, Ge, B or P and they share two or more N, O or C neighbours. A bond is listed as broken or made only if their distance also changes by over 0.5 Å, and a metal's contacts with metals, Si or Ge aren't listed.", "this_charge's_mean_energy_over_the_stablest_at_mid-gap_eV": {"r²SCAN": 0.37, "HSE06": 0.78}, "mean_barrier_eV": {"r²SCAN": 2.87, "r²SCAN+rVV10": 2.83, "PBEsol": 2.79, "HSE06": 2.95, "DD-PBE0": 3.17}, "methods_spread_percent_of_r²SCAN's": 13, "methods_agree_on_the_cells'_order": false, "rates": {"about": "log₁₀ of the rate a second of such a move, from each method's mean barrier, with an assumed prefactor of 10¹³ a second, no field, and the film and the charge unchanged. An error of 0.2 eV is 1.5 powers of ten at 400 °C.", "100 °C": {"r²SCAN": -25.8, "r²SCAN+rVV10": -25.2, "PBEsol": -24.7, "HSE06": -26.8, "DD-PBE0": -29.8, "r²SCAN's_slowest_and_fastest_cells": [-30.8, -22.9]}, "400 °C": {"r²SCAN": -8.5, "r²SCAN+rVV10": -8.2, "PBEsol": -7.9, "HSE06": -9.1, "DD-PBE0": -10.7, "r²SCAN's_slowest_and_fastest_cells": [-11.3, -6.9]}}, "by_cell": {"cell 1": {"search": "2 paths that a learned potential proposed, 268 pulls (19 of them drawing together atoms of the film that had lost a bond) and 12 bands met 237 sites and 23 converged saddles, in 19,709 force calls, of which the last 4,787 gained little or nothing.", "barrier_eV": {"r²SCAN": 2.66, "r²SCAN+rVV10": 2.67, "PBEsol": 2.72, "HSE06": 2.7, "DD-PBE0": 2.79}, "r²SCAN": {"lowest_site": {"film's_bonds_changed": {"broken": {"Si–O": 1}}, "neighbours_Å": "O 1.93, O 2.24, O 2.25, Si 2.56, O 2.74", "guest's_Bader_charge_e": 1.42, "cell's_moment_μB": 2.0, "guest's_Hirshfeld_moment_μB": 1.63, "highest_filled_level": {"over_the_film's_valence_edge_eV": 4.46, "share_on_the_guest": 0.75}, "lowest_empty_level": {"over_the_film's_valence_edge_eV": 5.98, "share_on_the_guest": 0.78}, "film's_strain_energy_eV": 6.86, "atoms_within_3.6_Å_of_the_guest_xyz": "O -0.08 0.77 1.77; O 0.81 1.15 -1.75; O -1.50 -1.61 0.44; Si 2.33 -1.06 -0.03; O -1.15 -1.38 -2.07; H -2.04 1.94 -0.67; Si 0.12 -0.07 3.12; Si -2.25 -1.98 -1.01; Si 1.97 0.23 -2.57; Si -0.09 2.51 -2.08; C -1.86 2.14 -1.73; O 2.96 -0.47 -1.51; O -0.67 -1.50 2.97; Si -1.71 -2.20 1.98; H -2.22 1.29 -2.31; Si 0.09 -2.08 -2.90"}, "highest_top": {"distance_from_the_lowest_site_Å": 7.4, "film's_bonds_changed_since_then": {"broken": {"Si–O": 1}, "made": {"Si–O": 1}}, "neighbours_Å": "O 1.80, O 2.09, O 2.78", "guest's_Bader_charge_e": 1.42, "cell's_moment_μB": 2.0, "guest's_Hirshfeld_moment_μB": 1.91, "lowest_empty_level": {"over_the_film's_valence_edge_eV": 3.99, "share_on_the_guest": 0.76}, "film's_strain_energy_eV": 7.79, "atoms_within_3.6_Å_of_the_guest_xyz": "O -0.85 1.58 -0.07; O 1.42 -1.15 1.00; O 0.02 -0.06 2.78; Si 1.57 -0.42 2.51; H 2.78 0.62 -1.51; O 1.97 -2.36 -1.16; H -2.61 -1.25 1.59; Si 2.00 -2.61 0.42; H -0.76 -2.27 -2.33; Si -1.46 3.05 -0.47; O 2.43 0.89 2.24"}, "hops": [{"top_eV": 2.49, "neighbours_at_the_top_Å": "O 2.19, O 2.29, O 2.42, Si 2.57, O 2.66", "next_site_eV": 0.69, "neighbours_there_Å": "O 1.87, O 2.40, O 2.45, O 2.47, Si 2.57", "guest_moves_Å": 2.0, "film's_largest_move_Å": 3.1, "lesser_sites_passed": 2}, {"top_eV": 2.41, "neighbours_at_the_top_Å": "O 2.12, O 2.29, O 2.37, Si 2.53", "next_site_eV": 0.54, "neighbours_there_Å": "O 1.88, O 2.31, H 2.31, O 2.55, Si 2.58", "guest_moves_Å": 0.8, "film's_largest_move_Å": 2.9, "lesser_sites_passed": 2}, {"top_eV": 2.57, "top_is": "the highest point of a pull or a band, as no saddle converged", "neighbours_at_the_top_Å": "O 2.19, O 2.24, H 2.29, Si 2.67", "next_site_eV": 0.12, "neighbours_there_Å": "O 1.91, O 2.35, O 2.47, O 2.51, Si 2.64", "guest_moves_Å": 2.8, "film's_largest_move_Å": 2.9, "lesser_sites_passed": 3}, {"top_eV": 2.25, "top_is": "the highest point of a pull or a band, as no saddle converged", "neighbours_at_the_top_Å": "O 1.88, O 2.21, O 2.33, H 2.44", "next_site_eV": 0.32, "neighbours_there_Å": "O 1.90, O 2.22, O 2.32, O 2.35, Si 2.58", "guest_moves_Å": 2.5, "film's_largest_move_Å": 4.0, "lesser_sites_passed": 2}, {"top_eV": 2.48, "top_is": "the highest point of a pull or a band, as no saddle converged", "neighbours_at_the_top_Å": "O 1.89, O 2.27, O 2.29, O 2.59", "next_site_eV": 0.82, "neighbours_there_Å": "O 1.94, O 2.20, H 2.38, O 2.68, Si 2.69", "guest_moves_Å": 1.1, "film's_largest_move_Å": 1.3}, {"top_eV": 2.66, "neighbours_at_the_top_Å": "O 1.80, O 2.09, O 2.78", "next_site_eV": 1.84, "neighbours_there_Å": "O 1.86, O 2.23, H 2.25, O 2.37, O 2.47", "guest_moves_Å": 6.4, "film's_largest_move_Å": 4.1, "lesser_sites_passed": 12}], "film's_bonds_changed_at_the_end": {"broken": {"Si–O": 1}, "made": {"Si–O": 1}}, "lasting_change_in_the_film_eV": 5.12}}, "cell 2": {"search": "3 paths that a learned potential proposed, 225 pulls (10 of them drawing together atoms of the film that had lost a bond) and 13 bands met 193 sites and 15 converged saddles, in 14,809 force calls, of which the last 4,025 gained little or nothing.", "barrier_eV": {"r²SCAN": 2.7, "r²SCAN+rVV10": 2.66, "PBEsol": 2.52, "HSE06": 2.97, "DD-PBE0": 3.64}, "r²SCAN": {"lowest_site": {"film's_bonds_changed": {"broken": {"Si–O": 1}}, "neighbours_Å": "O 1.91, O 2.19, O 2.20, O 2.27, O 2.34", "guest's_Bader_charge_e": 1.56, "cell's_moment_μB": 2.0, "guest's_Hirshfeld_moment_μB": 1.73, "highest_filled_level": {"over_the_film's_valence_edge_eV": 4.45, "share_on_the_guest": 0.76}, "lowest_empty_level": {"over_the_film's_valence_edge_eV": 5.7, "share_on_the_guest": 0.79}, "film's_strain_energy_eV": 8.62, "atoms_within_3.6_Å_of_the_guest_xyz": "O -1.08 0.78 1.37; O 0.86 0.74 -1.88; O -1.39 -0.27 -1.68; O 0.64 -1.63 -1.44; O 1.96 0.16 1.27; Si 0.02 -0.58 -2.70; Si 1.84 1.46 2.32; Si -1.01 1.28 2.89; O 2.89 -1.90 -0.09; Si 1.95 -2.59 -1.22; Si -2.86 -0.98 -1.72; O 1.65 2.76 1.38; Si 1.24 2.24 -2.40; Si 3.32 -0.72 0.89; O 0.60 1.28 3.31"}, "highest_top": {"distance_from_the_lowest_site_Å": 2.6, "film's_bonds_changed_since_then": "none", "neighbours_Å": "O 2.09, O 2.10, O 2.22, H 2.34, O 2.35, O 2.49", "guest's_Bader_charge_e": 1.54, "cell's_moment_μB": 2.0, "guest's_Hirshfeld_moment_μB": 1.72, "highest_filled_level": {"over_the_film's_valence_edge_eV": 4.31, "share_on_the_guest": 0.23}, "lowest_empty_level": {"over_the_film's_valence_edge_eV": 5.37, "share_on_the_guest": 0.78}, "film's_strain_energy_eV": 8.33, "atoms_within_3.6_Å_of_the_guest_xyz": "O 0.21 -1.80 -1.06; O 1.16 -1.30 1.18; O 2.10 -0.15 -0.71; H -0.70 1.10 1.94; O -0.49 1.98 -1.16; O -1.77 -1.67 0.53; C 0.22 0.98 2.55; Si 1.98 -1.89 -1.00; Si -1.13 -2.61 -0.65; Si 0.96 -0.76 2.66; H 0.97 1.68 2.20; H -0.50 0.03 -3.13; Si -2.12 2.38 -1.09; O -2.90 0.99 -1.39; Si 0.87 2.89 -1.59; Si 3.06 0.85 -1.57; O 1.99 1.91 -2.24"}, "hops": [{"top_eV": 2.7, "top_is": "the highest point of a pull or a band, as no saddle converged", "neighbours_at_the_top_Å": "O 2.09, O 2.10, O 2.22, H 2.34, O 2.35, O 2.49", "next_site_eV": 1.76, "neighbours_there_Å": "O 1.90, O 2.19, O 2.20, H 2.23, O 2.43, O 2.48", "guest_moves_Å": 2.6, "film's_largest_move_Å": 2.3, "lesser_sites_passed": 1}, {"top_eV": 2.64, "top_is": "the highest point of a pull or a band, as no saddle converged", "neighbours_at_the_top_Å": "O 1.91, H 2.16, O 2.25, O 2.36, O 2.72", "next_site_eV": 1.9, "neighbours_there_Å": "O 1.78, O 2.23, O 2.29, O 2.32", "guest_moves_Å": 1.2, "film's_largest_move_Å": 1.6}, {"top_eV": 2.48, "neighbours_at_the_top_Å": "O 1.76, O 2.14, H 2.42", "next_site_eV": 1.97, "neighbours_there_Å": "O 1.80, H 2.18, H 2.20, O 2.20, O 2.28, O 2.58", "guest_moves_Å": 2.4, "film's_largest_move_Å": 2.0, "lesser_sites_passed": 1}, {"top_eV": 2.68, "top_is": "the highest point of a pull or a band, as no saddle converged", "neighbours_at_the_top_Å": "O 1.65, O 2.38, O 2.56, O 2.79", "next_site_eV": 2.08, "neighbours_there_Å": "O 1.66, O 2.36, O 2.40, O 2.43", "guest_moves_Å": 2.0, "film's_largest_move_Å": 4.0, "lesser_sites_passed": 1}, {"top_eV": 2.59, "top_is": "the highest point of a pull or a band, as no saddle converged", "neighbours_at_the_top_Å": "O 1.64, O 2.25, H 2.48, O 2.67", "next_site_eV": 1.87, "neighbours_there_Å": "O 1.64, O 2.27, O 2.32", "guest_moves_Å": 3.9, "film's_largest_move_Å": 2.7}, {"top_eV": 2.11, "neighbours_at_the_top_Å": "O 1.64, O 2.32", "next_site_eV": 1.81, "neighbours_there_Å": "O 1.65, O 2.28, O 2.28", "guest_moves_Å": 4.0, "film's_largest_move_Å": 4.7, "lesser_sites_passed": 3}], "film's_bonds_changed_at_the_end": {"broken": {"Si–O": 2}, "made": {"Si–Si": 1, "Si–O": 1}}, "lasting_change_in_the_film_eV": 4.19}}, "cell 3": {"search": "450 pulls (185 of them drawing together atoms of the film that had lost a bond) and 15 bands met 285 sites and 23 converged saddles, in 28,377 force calls, of which the last 8,140 gained little or nothing.", "barrier_eV": {"r²SCAN": 3.24, "r²SCAN+rVV10": 3.17, "PBEsol": 3.13, "HSE06": 3.16, "DD-PBE0": 3.09}, "r²SCAN": {"lowest_site": {"film's_bonds_changed": {"broken": {"Si–O": 4, "C–H": 2}, "made": {"Si–H": 2, "Si–C": 1, "Si–O": 1}}, "neighbours_Å": "O 1.79, O 1.80, O 1.83, C 2.12, H 2.45", "guest's_Bader_charge_e": 2.22, "cell's_moment_μB": 0, "highest_filled_level": {"over_the_film's_valence_edge_eV": 0.63, "share_on_the_guest": 0.17}, "lowest_empty_level": {"over_the_film's_valence_edge_eV": 4.66, "share_on_the_guest": 0.75}, "film's_strain_energy_eV": 15.79, "atoms_within_3.6_Å_of_the_guest_xyz": "O -0.14 1.64 -0.71; O -1.73 -0.51 -0.14; O 0.46 0.27 1.75; C 1.52 -0.91 -1.16; H -0.09 -2.38 0.57; H 2.18 -0.03 -1.24; H 2.00 -1.57 -0.43; Si -0.25 1.28 2.82; Si -1.06 2.50 -1.73; Si -3.33 -0.20 -0.21; O -1.85 1.03 2.73; Si -1.09 -3.42 0.20"}, "highest_top": {"distance_from_the_lowest_site_Å": 3.2, "film's_bonds_changed_since_then": {"broken": {"Si–O": 1, "Si–H": 1}, "made": {"Si–O": 2, "C–H": 1}}, "neighbours_Å": "O 1.88, O 1.90, O 2.09, O 2.15, Si 2.25", "guest's_Bader_charge_e": 1.62, "cell's_moment_μB": 0, "highest_filled_level": {"over_the_film's_valence_edge_eV": 2.98, "share_on_the_guest": 0.53}, "lowest_empty_level": {"over_the_film's_valence_edge_eV": 5.22, "share_on_the_guest": 0.69}, "film's_strain_energy_eV": 11.93, "atoms_within_3.6_Å_of_the_guest_xyz": "O 1.43 0.87 0.87; O -1.54 -1.03 -0.43; O -0.83 1.85 -0.51; O 1.23 -0.52 -1.68; Si 0.27 1.00 -2.00; H 0.15 -0.15 2.70; H -1.19 -1.24 2.24; O 0.32 -2.76 -0.70; Si -1.31 -2.62 -0.54; Si -1.22 2.71 0.81; C -0.86 -0.47 2.94; Si 1.30 -2.16 -1.88; Si 1.61 2.36 1.45; O -2.23 1.80 1.69; O 0.10 2.96 1.73; O 1.36 2.17 -2.29"}, "hops": [{"top_eV": 2.11, "top_is": "the highest point of a pull or a band, as no saddle converged", "neighbours_at_the_top_Å": "O 1.86, O 1.89, H 2.15, O 2.25, H 2.37", "next_site_eV": 0.22, "neighbours_there_Å": "O 1.79, O 1.81, O 1.82, Si 2.61", "guest_moves_Å": 1.0, "film's_largest_move_Å": 3.2, "lesser_sites_passed": 1}, {"top_eV": 2.4, "neighbours_at_the_top_Å": "O 1.82, O 1.90, H 2.29, O 2.32, H 2.39, Si 2.41, O 2.65, O 2.66", "next_site_eV": 0.85, "neighbours_there_Å": "O 1.81, O 1.82, O 1.82, Si 2.55", "guest_moves_Å": 1.5, "film's_largest_move_Å": 1.5}, {"top_eV": 3.24, "neighbours_at_the_top_Å": "O 1.88, O 1.90, O 2.09, O 2.15, Si 2.25", "next_site_eV": 0.78, "neighbours_there_Å": "O 1.80, O 1.80, C 2.07, Si 2.58", "guest_moves_Å": 2.8, "film's_largest_move_Å": 1.7, "lesser_sites_passed": 2}, {"top_eV": 2.5, "top_is": "the highest point of a pull or a band, as no saddle converged", "neighbours_at_the_top_Å": "H 1.84, O 1.89, C 2.22, O 2.27, O 2.55", "next_site_eV": 1.26, "neighbours_there_Å": "H 1.71, O 1.81, C 2.14, O 2.27", "guest_moves_Å": 2.8, "film's_largest_move_Å": 2.0, "lesser_sites_passed": 1}, {"top_eV": 2.43, "top_is": "the highest point of a pull or a band, as no saddle converged", "neighbours_at_the_top_Å": "H 1.72, C 2.07, O 2.15, H 2.25, O 2.73", "next_site_eV": 1.25, "neighbours_there_Å": "H 1.72, H 1.73, C 2.06, C 2.09, O 2.17, O 2.84", "guest_moves_Å": 4.4, "film's_largest_move_Å": 4.7, "lesser_sites_passed": 3}, {"top_eV": 3.07, "neighbours_at_the_top_Å": "H 1.78, O 2.03, C 2.17, O 2.30, Si 2.42, O 2.49", "next_site_eV": 2.32, "neighbours_there_Å": "H 1.74, O 1.78, C 2.02, Si 2.45", "guest_moves_Å": 5.2, "film's_largest_move_Å": 5.3, "lesser_sites_passed": 3}], "film's_bonds_changed_at_the_end": {"broken": {"Si–H": 2, "Si–O": 2, "Si–C": 1, "C–H": 1}, "made": {"Si–O": 4, "C–H": 2}}, "lasting_change_in_the_film_eV": -12.69}}}, "doubts": ["Some of these results are doubtful; see the notes after them."], "notes_on_the_results": {"doubts": ["At the highest top in cell 1, in r²SCAN, r²SCAN+rVV10, PBEsol and HSE06, an electron lies in the film, away from the guest.", "In cell 1 the guest leaves the film damaged, so a lower way probably exists, which may be a collective one.", "The highest top in cell 2 is the highest point of a pull or a band, as no saddle converged, so it's rough.", "In cell 2 the guest leaves the film damaged, so a lower way probably exists, which may be a collective one."]}, "run_times": ["further relaxations at one charge, in r²SCAN at the searches' cutoff, in our DFT code, 3 runs (145 atoms): 192 to 279 s each on one H100.", "a stretch of the search for hops, in r²SCAN at the searches' cutoff, in our DFT code, 7 runs (145 atoms): 546 to 4,244 s each on one H100.", "searches for saddles and their ends with a learned potential, and not DFT, 6 runs (145 atoms): 865 to 1,021 s each on one shared H100.", "saddles from proposed paths, in r²SCAN at the searches' cutoff, in our DFT code, 2 runs (145 atoms): 319 to 353 s each on one H100.", "single points in r²SCAN, with the search for lower states, in our DFT code, 12 runs (144 to 145 atoms): 61 to 2,087 s each on 8 vCPUs (AMD EPYC 9755).", "single points in r²SCAN, then r²SCAN+rVV10, then PBEsol, with the search for lower states, in our DFT code, 9 runs (145 atoms): 240 to 919 s each on 8 vCPUs (AMD EPYC 9755).", "single points in HSE06, then DD-PBE0, with the search for lower states, in our DFT code, 9 runs (145 atoms): 33 to 74 s each on one H100.", "relaxations of the film with the guest taken out, in r²SCAN at the searches' cutoff, in our DFT code, 3 runs (144 atoms): 613 to 931 s each on 4 vCPUs (AMD EPYC 9755)."]}